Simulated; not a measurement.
{"formula": "CsNa2BS3", "space_group": "Pmmn", "property": "effective masses", "method": {"name": "r²SCAN+rVV10 without spin–orbit coupling or phonons, as the bare bands' conductivity masses, averaged over each edge's carriers at 300 K", "program": "The DFT code and BoltzTraP2 26.3.1", "known_error": "In our tests against HSE06 with spin–orbit coupling, r²SCAN's mean masses were 8% off for the electrons of 12 semiconductors and 13% off for the holes of nine, which were mostly too light."}, "notes": ["A carrier's mass is the harmonic mean over directions.", "The distance to the next band is the least at one k-point, among the states within 0.1 eV of the edge.", "Coordinates of k are in the reciprocal axes of the conventional cell.", "The remaining notes are on the crystal's structure and ground state.", "The gap in r²SCAN+rVV10 is typically 20 to 30% too narrow, by our tests."], "caution": "Some of these results are doubtful; see the notes after them.", "structure": {"origin_choice": 2, "cell": {"a": 7.005, "b": 7.283, "c": 6.72}, "sites": [["Cs", "2a", 0.25, 0.25, 0.1111], ["Na", "4e", 0.25, 0.5265, 0.6278], ["B", "2b", 0.25, 0.75, 0.2258], ["S", "2b", 0.25, 0.75, 0.9564], ["S", "4f", 0.5259, 0.25, 0.6324]], "relaxed_in": "r²SCAN+rVV10", "starting_structure": "a calculated one, made by putting other elements into a structure from the Materials Project or the Crystallography Open Database and relaxing it with the learned potential PET-OMat"}, "values": {"electron_mass_mₑ": 1.8, "electron_masses_by_direction_mₑ": {"along a": 0.83, "along c": 4.6, "along b": 4.7}, "electron_density_of_states_mass_mₑ": 3.2, "effective_density_of_conduction_states_at_300_K_per_cm3": 1.4e+20, "conduction_bottom_at": "Γ", "distance_to_the_next_conduction_band_eV": 0.11, "hole_mass_mₑ": 1.3, "hole_masses_by_direction_mₑ": {"along a": 0.76, "along c": 1.1, "along b": 9.7}, "hole_density_of_states_mass_mₑ": 1.9, "effective_density_of_valence_states_at_300_K_per_cm3": 6.4e+19, "valence_top_at": "zone-boundary point k = (0, 0, 0.5)", "distance_to_the_next_valence_band_eV": 0.0}, "ground_state": {"method": "r²SCAN+rVV10", "program": "dft", "energy_above_hull_meV_per_atom": 0, "magnetic_order": "none"}, "notes_on_the_results": {"notes": ["HSE06 puts the conduction bottom near k = (0, 0.12, 0), so the electrons' masses may differ from these."]}, "run_times": {"this_property": ["r²SCAN+rVV10 single point with band energies, 5 runs (14 atoms, 36 k-points): from 7 s (bands at 36 k-points) to 36 s (bands at 250 k-points) on 16 vCPUs, summing to 81 s.", "r²SCAN+rVV10 single point with band energies (14 atoms, 36 k-points, bands at 1 k-point): 8 s on 4 vCPUs (Intel Xeon).", "BoltzTraP2, band interpolation and Boltzmann transport (14 atoms, 4 bands, 458 irreducible k-points): 4 s on 4 vCPUs (AMD EPYC).", "Together these used 22 vCPU-minutes."]}}